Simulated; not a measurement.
{"formula": "La4PdSn", "space_group": "P2_1/m", "property": "electric field gradients and quadrupole couplings", "method": {"name": "r²SCAN", "program": "our DFT code", "known_error": "These runs use our DFT code's usual PAW data, as the ground state did."}, "notes": ["The gradients are for atoms at rest. Vzz is the tensor's principal value of largest size. A coupling is the size of eQVzz/h, for the isotope's tabulated quadrupole moment Q (Stone, IAEA, INDC(NDS)-0833, 2021). A site's number counts its element's sites in the structure's order.", "Spin–orbit coupling is left out, which can move the gradients at and beside Sn. In our tests it moved some heavy elements' by next to nothing, and Bi's in Bi₂Se₃ by over half.", "The gradients are those of the magnetic state, whose order, uneven filling of the orbitals or slight distortion can give a site a gradient or an asymmetry that the structure's symmetry forbids. Where it makes a site's atoms differ, the largest is given. An NQR line leaves out the hyperfine field of that order, which would split it."], "caution": "Some of these results are doubtful; see the notes after them.", "structure": {"cell": {"a": 5.631, "b": 7.352, "c": 9.025, "beta": 99.44}, "sites": [["La", "2e", 0.159, 0.25, 0.042], ["La", "2e", 0.7841, 0.25, 0.631], ["La", "4f", 0.3236, 0.5261, 0.7314], ["Pd", "2e", 0.6544, 0.25, 0.9444], ["Sn", "2e", 0.2225, 0.25, 0.4134]], "relaxed_in": "r²SCAN", "starting_structure": "a calculated one from the Alexandria database"}, "values": {"sites": {"La1": {"Vzz_1e21_V_per_m2": 2.89, "asymmetry": 0.19, "Vzz_axis": "at 15° to its shortest bond (to Pd)", "isotope": "139La", "quadrupole_coupling_size_MHz": 14.4, "highest_NQR_line_MHz": 3.07}, "La2": {"Vzz_1e21_V_per_m2": 0.83, "asymmetry": 0.41, "Vzz_axis": "at 52° to its shortest bond (to Pd)", "isotope": "139La", "quadrupole_coupling_size_MHz": 4.13, "highest_NQR_line_MHz": 0.87}, "La3": {"Vzz_1e21_V_per_m2": -8.25, "asymmetry": 0.71, "Vzz_axis": "at 52° to its shortest bond (to Pd)", "isotope": "139La", "quadrupole_coupling_size_MHz": 41.1, "highest_NQR_line_MHz": 8.34}, "Pd": {"Vzz_1e21_V_per_m2": -11.8, "asymmetry": 0.92, "isotope": "105Pd", "quadrupole_coupling_size_MHz": 188, "highest_NQR_line_MHz": 50.3}, "Sn": {"Vzz_1e21_V_per_m2": 3.74, "asymmetry": 0.47}}}, "ground_state": {"method": "r²SCAN", "program": "our DFT code", "energy_above_hull_meV_per_atom": 72, "magnetic_order": "antiferromagnetic", "kind_of_order_is_decided_in_this_method": false}, "notes_on_the_results": {"notes": ["The gradient at Pd is what is left of large parts that cancel. In our repeats of gradients over 0.3 × 10²¹ V/m² that passed our other checks, our DFT code's and VASP's sizes differed by over a quarter at 3 of 36 sites of Pd.", "At Pd and Sn, a coarser mesh of k-points may change the gradient by up to a quarter, or by 0.04 × 10²¹ V/m² where it is small.", "Where the asymmetry is near 1, Vzz's sign and axis say little.", "The remaining notes are on the crystal's structure and ground state.", "The magnetic order is undecided, since the lowest states are too close to rank with confidence. Only some starts reach its moments, and DFT often gives such a metal moments that the real one lacks, so this one's may not be real."]}, "run_times": {"this_property": ["Our DFT code, r²SCAN single point with electric field gradients (12 atoms, 540 k-points, spin-polarised): 17 min on 16 vCPUs (Intel Xeon).", "Our DFT code, r²SCAN single point with electric field gradients on a coarser k-mesh as a check (12 atoms, 270 k-points, spin-polarised): 11 min on 16 vCPUs (Intel Xeon).", "Together these used 7.4 vCPU-hours."]}}